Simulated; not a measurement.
{"formula": "Sc3MgPd4", "space_group": "I4/mmm", "property": "Bader charges", "method": {"name": "r²SCAN, with Bader's analysis of the density", "program": "our DFT code", "known_error": "In our tests on over 100 crystals, our DFT code's and VASP's mean charges of an element differed by 0.01 e in the median, and by about 0.3 e at most, in perchlorates, where our DFT code's match a calculation with all the electrons."}, "notes": ["A Bader charge is not an oxidation state: in a salt it's usually smaller, and in an alloy it also counts how the atoms share the space.", "Our own script averages the atoms' charges, and gives any maximum of the density on a bond between two like atoms of a non-metal or metalloid to those atoms.", "Electrons between the atoms, as in an electride, count as an atom's unless the density has a maximum there."], "structure": {"cell": {"a": 4.61, "c": 13.086}, "sites": [["Sc", "2a", 0, 0, 0], ["Sc", "4e", 0, 0, 0.2536], ["Mg", "2b", 0, 0, 0.5], ["Pd", "8g", 0, 0.5, 0.1258]], "relaxed_in": "r²SCAN", "starting_structure": "a calculated one from the Alexandria database"}, "values": {"mean_charges_e": {"Sc": 1.61, "Mg": 1.56, "Pd": -1.59}, "mean_basin_volumes_Å3": {"Sc": 10.7, "Mg": 5.9, "Pd": 25.3}}, "ground_state": {"method": "r²SCAN", "program": "our DFT code", "energy_above_hull_meV_per_atom": 1, "magnetic_order": "none"}, "run_times": {"this_property": ["Our DFT code, r²SCAN single point with Bader charges (8 atoms, 800 k-points): 20 s on 4 vCPUs (AMD EPYC)."]}}